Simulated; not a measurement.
{"formula": "Ag2ZnSnTe2S2", "space_group": "Fmm2", "property": "Seebeck coefficient against doping and temperature", "of": {"carriers": "electrons"}, "method": {"name": "Boltzmann equation at a constant relaxation time, on r²SCAN's bands with spin–orbit coupling and without rVV10", "program": "The DFT code and BoltzTraP2 26.3.1", "known_error": "In our tests on six undoped semimetals at 300 K, it had the wrong sign in four, and missed the measured coefficients by 9 to 177 μV/K. In later tests with the DFT code on ScAs and WSi₂, whose bands overlap by over 1 eV, it had the right signs, and missed their small coefficients by up to 7 μV/K. In our tests on 18 doped crystals with gaps under 1 eV in r²SCAN, it missed 76 measured coefficients by 24 μV/K in the median, and nine in ten by under 100."}, "notes": ["BoltzTraP2 interpolated the bands from 477 k-points that symmetry leaves distinct, and misses further points near the edges by about 2 meV.", "Each mass is that of one parabolic band with as many electrons and the same conductivity or Seebeck coefficient. Those are of the electrons alone, and count the undoped crystal's own among them.", "The values without an axis are for grains of all orientations side by side.", "While one sign of carrier conducts, the coefficient depends on how the relaxation time changes with energy, and not on its length. The second set of values has scattering in proportion to the density of states, which in doped crystals missed measurements by more, nearly always falling short, and sometimes had the wrong sign. Among undoped semimetals it had the measured sign in CoSi, NbP, NbAs, TaAs and ScAs, but on r²SCAN's bands not in Fe₂VAl.", "Doping only moves the Fermi level in the static crystal's bands, which is crude at 10²¹ per cm³. Phonon drag and polarons are left out, and whether the crystal can be so doped or so heated isn't calculated.", "The remaining notes are on the crystal's structure and ground state.", "r²SCAN+rVV10 puts Cu's and Ag's filled d levels too high, so such a compound's gap is typically 0.6 to 1.1 eV too narrow, and can close."], "caution": "Some of these results are doubtful; see the notes after them.", "values": {"net_doping_per_cm3": [1e+18, 1e+19, 1e+20, 1e+21], "seebeck_coefficient_microvolt_per_K": {"300 K": [10, -26, -65, -27], "600 K": [9, -7, -93, -56], "900 K": [7, -1, -63, -79]}, "seebeck_coefficient_with_scattering_by_density_of_states_microvolt_per_K": {"300 K": [-56, -36, -7, -1], "600 K": [-30, -27, -9, 1], "900 K": [-25, -24, -18, -1]}, "seebeck_coefficient_by_axis_microvolt_per_K": {"a": {"300 K": [96, 44, -63, -23], "600 K": [132, 115, -46, -49], "900 K": [136, 129, 48, -72]}, "b": {"300 K": [-66, -75, -69, -35], "600 K": [-129, -131, -127, -68], "900 K": [-164, -164, -162, -93]}, "c": {"300 K": [-84, -89, -63, -7], "600 K": [-116, -118, -104, -22], "900 K": [-113, -114, -111, -38]}}, "conductivity_over_relaxation_time_1e18_per_ohm_m_s": {"300 K": [2.4, 2.6, 8.1, 44], "600 K": [5.7, 5.7, 8.5, 42], "900 K": [10, 10, 12, 41]}, "conductivity_over_relaxation_time_by_axis_1e18_per_ohm_m_s": {"a": {"300 K": [3.6, 3.4, 8.0, 41], "600 K": [8.8, 8.5, 9.1, 39], "900 K": [17, 17, 15, 37]}, "b": {"300 K": [2.4, 2.7, 10, 72], "600 K": [5.3, 5.6, 11, 70], "900 K": [9.4, 9.7, 13, 68]}, "c": {"300 K": [1.3, 1.6, 6.0, 18], "600 K": [2.9, 3.1, 5.8, 18], "900 K": [4.7, 4.8, 6.3, 17]}}, "undoped_seebeck_coefficient_microvolt_per_K": {"300 K": 15, "600 K": 10, "900 K": 8}, "undoped_seebeck_coefficient_with_scattering_by_density_of_states_microvolt_per_K": {"300 K": -58, "600 K": -30, "900 K": -25}, "undoped_seebeck_coefficient_by_axis_microvolt_per_K": {"a": {"300 K": 102, "600 K": 134, "900 K": 136}, "b": {"300 K": -64, "600 K": -129, "900 K": -164}, "c": {"300 K": -84, "600 K": -116, "900 K": -113}}, "undoped_conductivity_over_relaxation_time_1e18_per_ohm_m_s": {"300 K": 2.4, "600 K": 5.7, "900 K": 10}, "undoped_conductivity_over_relaxation_time_by_axis_1e18_per_ohm_m_s": {"a": {"300 K": 3.6, "600 K": 8.8, "900 K": 17}, "b": {"300 K": 2.4, "600 K": 5.2, "900 K": 9.4}, "c": {"300 K": 1.3, "600 K": 2.9, "900 K": 4.7}}, "undoped_carriers_of_each_sign_per_cm3": {"300 K": 1.4e+19, "600 K": 4.3e+19, "900 K": 9.5e+19}, "fermi_level_above_the_conduction_band_bottom_eV": {"300 K": [0.09, 0.1, 0.23, 0.51], "600 K": [0.13, 0.13, 0.21, 0.5], "900 K": [0.15, 0.15, 0.2, 0.48]}, "conductivity_mass_in_electron_masses": {"300 K": [0.21, 0.22, 0.35, 0.65], "600 K": [0.32, 0.32, 0.38, 0.66], "900 K": [0.41, 0.42, 0.45, 0.7]}, "seebeck_mass_in_electron_masses": {"300 K": [0.2, 0.22, 0.48, 0.91], "600 K": [0.39, 0.4, 0.52, 0.95], "900 K": [0.56, 0.56, 0.62, 0.93]}, "highest_power_factor_over_relaxation_time_1e10_W_per_m_K2_s": {"300 K": 4.0, "600 K": 14, "900 K": 26}, "doping_at_that_power_factor_per_cm3": {"300 K": 4e+20, "600 K": 5e+20, "900 K": 8e+20}, "seebeck_coefficient_at_that_power_factor_microvolt_per_K": {"300 K": -42, "600 K": -73, "900 K": -86}, "with_a_coefficient_of_at_least_100_microvolt_per_K": {"highest_power_factor_over_relaxation_time_1e10_W_per_m_K2_s": {"900 K": 24}, "doping_at_that_power_factor_per_cm3": {"900 K": 5e+20}, "seebeck_coefficient_at_that_power_factor_microvolt_per_K": {"900 K": -100}}, "overlap_of_these_bands_eV": 0.07}, "structure": {"cell": {"a": 8.039, "b": 8.58, "c": 12.425}, "sites": [["Ag", "8b", 0.25, 0.25, 0], ["Zn", "4a", 0, 0, 0.2076], ["Sn", "4a", 0, 0, 0.7222], ["Te", "8c", 0, 0.2347, 0.3451], ["S", "8d", 0.2492, 0, 0.1051]], "relaxed_in": "r²SCAN+rVV10", "starting_structure": "a calculated one from the Open Quantum Materials Database"}, "ground_state": {"method": "r²SCAN+rVV10", "program": "dft", "energy_above_hull_meV_per_atom": 114, "magnetic_order": "none"}, "notes_on_the_results": {"notes": ["The undoped crystal's own electrons and holes change the coefficient by 10 μV/K or more up to 10¹⁹ per cm³ at 300 K, up to 10²⁰ at 600 K and up to 10²⁰ at 900 K, and the second set's often at heavier doping and lower temperature too. Those values, of which some even have their sign reversed, hang on the overlap, and on giving electrons and holes the same relaxation time. r²SCAN can close a real gap. HSE06 gives these bands a gap of 0.24 eV.", "The bands have an overlap of 0.07 eV, against an overlap of 0.12 eV without spin–orbit coupling. A narrow gap or an overlap can change much with the method, and these results with it.", "Within 0.3 eV of their bottom, the conduction bands have minima at a point near k = (0.03, 0, 0.06) (one valley, in one spin–orbit branch) and at the zone-boundary point k = (1, 0, 0) (one valley, 0.16 eV higher). Here k is in the reciprocal axes of the conventional cell. Valleys with a barrier of under 15 meV between them count as one. Where the coupling parts the spins, a valley that is named for a point may lie beside it.", "If the real crystal has a gap, even HSE06 may leave it too narrow or closed, since the structure was relaxed without one, which can move the bonds that set it.", "The undoped values hang on the overlap, and the coefficient above all on the assumption that electrons and holes have the same relaxation time. At 300, 600 and 900 K the two sets disagree even in its sign, so the bands alone don't settle it.", "The highest power factor is sought among the dopings of 10¹⁷ to 10²¹ per cm³ that give the coefficient the carriers' own sign, and leave the Fermi level within 0.5 eV of the overlap. At 300, 600 and 900 K its coefficient is under 100 μV/K in size, so the carriers' own conduction of heat would leave a poor thermoelectric."]}, "run_times": {"this_property": ["r²SCAN single point, 2 runs (8 atoms): 11 s (45 k-points) and 41 s (384 k-points) on 4 vCPUs (Intel Xeon).", "r²SCAN single point with band energies, 4 runs (8 atoms, 200 k-points): from 11 s (bands at 18 k-points) to 3.1 min (bands at 602 k-points) on 4 vCPUs, summing to 4.2 min.", "r²SCAN+SOC single point with band energies, 4 runs (8 atoms, 245 k-points): from 30 s (bands at 42 k-points) to 65 s (bands at 253 k-points) on 16 vCPUs (AMD EPYC), summing to 3.0 min.", "BoltzTraP2, band interpolation and Boltzmann transport (8 atoms, 8 bands, 477 irreducible k-points): 13 s on 4 vCPUs (Intel Xeon).", "BoltzTraP2, band interpolation and search for valleys (8 atoms, 8 bands, 477 irreducible k-points): 11 s on 4 vCPUs (Intel Xeon).", "Together these used 71 vCPU-minutes."]}}